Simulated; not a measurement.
{"formula": "YMg4Ag", "space_group": "P-62m", "property": "electric field gradients and quadrupole couplings", "method": {"name": "r²SCAN", "program": "dft", "known_error": "In our tests on 74 crystals, 83 quadrupole couplings of various elements lay typically 10% from the measured ones, and within 25% four times in five, though small ones can be far off."}, "notes": ["The gradients are for atoms at rest. Vzz is the tensor's principal value of largest size. A coupling is the size of eQVzz/h, for the isotope's tabulated quadrupole moment Q (Stone, IAEA, INDC(NDS)-0833, 2021). A site's number counts its element's sites in the structure's order."], "caution": "Some of these results are doubtful; see the notes after them.", "values": {"sites": {"Y": {"Vzz_1e21_V_per_m2": 1.97, "asymmetry": 0.1}, "Mg1": {"Vzz_1e21_V_per_m2": -0.72, "asymmetry": 0.03, "Vzz_axis": "at right angles to c (towards a neighbouring Ag)", "isotope": "25Mg", "quadrupole_coupling_size_MHz": 3.46, "highest_NQR_line_MHz": 1.04}, "Mg2": {"Vzz_1e21_V_per_m2": 0.99, "asymmetry": 0.12, "Vzz_axis": "at right angles to c", "isotope": "25Mg", "quadrupole_coupling_size_MHz": 4.79, "highest_NQR_line_MHz": 1.43}, "Mg3": {"Vzz_1e21_V_per_m2": 0.37, "asymmetry": 0.92, "Vzz_axis": "at right angles to c (towards a neighbouring Mg)", "isotope": "25Mg", "quadrupole_coupling_size_MHz": 1.8, "highest_NQR_line_MHz": 0.481}, "Ag1": {"Vzz_1e21_V_per_m2": -3.12, "asymmetry": 0.0}, "Ag2": {"Vzz_1e21_V_per_m2": -4.96, "asymmetry": 0.0}}}, "structure": {"cell": {"a": 10.151, "c": 4.598}, "sites": [["Y", "3f", 0.4021, 0, 0], ["Mg", "3f", 0.7359, 0, 0], ["Mg", "3g", 0.1708, 0, 0.5], ["Mg", "6k", 0.1786, 0.6991, 0.5], ["Ag", "1a", 0, 0, 0], ["Ag", "2c", "1/3", "2/3", 0]], "relaxed_in": "r²SCAN", "starting_structure": "a guess, made by putting other elements into another crystal's structure, and relaxing or resizing it with learned potentials"}, "ground_state": {"method": "r²SCAN", "program": "dft", "energy_above_hull_meV_per_atom": 0, "magnetic_order": "none"}, "notes_on_the_results": {"notes": ["At Y, Ag1 and Ag2, a coarser mesh of k-points may change the gradient by up to a quarter, or by 0.04 × 10²¹ V/m² where it is small.", "Where the asymmetry is near 1, Vzz's sign and axis say little."]}, "run_times": {"this_property": ["r²SCAN single point with electric field gradients, 2 runs (18 atoms): 15 s (275 k-points) and 23 s (686 k-points) on 16 vCPUs (AMD EPYC)."]}}